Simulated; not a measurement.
{"material": "amorphous Si₀.₆Ge₀.₄O₂ on monolayer MoSe₂", "family": "amorphous insulators on monolayer channels", "design": {"channel": "MoSe2", "host": "Si", "guest": "Ge", "share": 0.4, "nitrogen": 0}, "what": "one periodic stack of amorphous Si₀.₆Ge₀.₄O₂ and monolayer MoSe₂, with two interfaces", "formula": "Mo12Ge18H8O94Se24Si27", "method": "A stack is periodic, with one perfect trigonal prismatic sheet of 12 formula units between the two faces of a film of the insulator. The film was melted and quenched alone by the learned potential PET-MAD, with every mass set to 25 u, and four hydrogens on each face, which extra anions balance (two H₂O in an oxide). Restraints kept it within 21 Å, the anions apart, and each hydrogen on an anion near its face. That potential, with D3's dispersion, laid the sheet on the film and set the stack's height. Then r²SCAN+rVV10 relaxed its atoms for up to about eight steps at Γ, and r²SCAN at one other k-point lined up the sheet and the film's middle by the potentials at their atoms. The insulator's edges are medians over 6 cells of the glass alone, which PET-MAD quenched and r²SCAN relaxed. They are from PBE0 with 1/ε∞ of exact exchange, in one snapshot of PET-MAD's zero-point and 300 K vibrations. The sheet is cut from the 2H crystal, as r²SCAN+rVV10 relaxes that. Its edges are the free sheet's in HSE06, each moved as spin–orbit coupling moves r²SCAN's. The code is our DFT code, but for the crystal, the spin–orbit shifts and the glass's ε∞, which are VASP's.", "check_against_measurements": {"summary": "This method failed its check, against 20 barriers for holes by photoemission on MoS₂ and WS₂ of one or more layers. A change of insulator was 1.31 eV off (root mean square), where 0.5 was allowed and predicting no change gives 1.28. The values were 1.0 eV off, and the worst, one each of TiO₂ and ZnO, 2.5 eV. Three changes of channel on silica were 0.95 eV off, against 0.57. Six conduction edges by internal photoemission were from 0.4 eV too low to 1.4 eV too high. These figures are from before hydrogen was tethered to the anions in the melt. The channel's gap, which the barrier for electrons subtracts, is unchecked, as are the density, the permittivity and the bonds.", "properties": {}}, "caveats": ["The barriers rest on the dipoles of the film's faces, which the potential and the assumed amount of hydrogen set, and the standard errors leave that out. The potential feels no long-range field, and nothing keeps a film unpolarised. So a stack's barriers are for the film's middle, between faces whose own can differ by 2 eV. An insulator that is grown on a sheet may meet it quite differently, and its screening of the sheet's gap isn't included.", "A stack has a gap if r²SCAN gives it over 0.3 eV at its one k-point. The others are averaged in, and the mean is unsound if they are the majority.", "By our own rule, a cell is partly crystallised if its cations' strongest Bragg peak is over half a perfect crystal's. Glassy ones have 0.15 to 0.4 of it, and some lie between.", "The hybrid's gaps of these glasses can miss those of real films by about 2 eV either way. Silica's is 9.9 eV against a measured 8.9 (Afanas'ev and Stesmans, 2000).", "The quick quench leaves defects in some films, such as molecules of water, or silicon with under four anions."], "this_stack": {"electron_barrier_ev": 0.291, "hole_barrier_ev": 6.452, "r2scan_gap_at_one_k_point_ev": 0.88}, "mean_of_all_stacks": {"electron_barrier_ev": 1.932, "hole_barrier_ev": 4.81, "percent_with_a_gap": 68.75}, "partly_crystallised": false, "strongest_bragg_peak_of_the_cations": 0.268, "closest_pair_across_without_hydrogen": {"atoms": "Se–O", "angstrom": 3.1}, "hydrogens_on_no_anion": 0, "oxygens_with_two_or_more_hydrogens": 1, "silicons_with_under_four_anions": 0, "quench_ps": 13.8, "structure_from_learned_potential": {"lattice_angstrom": [[11.46, 0.0, 0.0], [-5.73, 9.924, 0.0], [0.0, 0.0, 28.118]], "sites_fractional": [["Mo", 0.1748, 0.6763, 0.0665], ["Se", 0.842, 0.3444, 0.0068], ["Se", 0.8397, 0.3417, 0.1246], ["Mo", 0.3418, 0.01, 0.0662], ["Se", 0.008, 0.6754, 0.008], ["Se", 0.0073, 0.6763, 0.1253], ["Mo", 0.1745, 0.1763, 0.0665], ["Se", 0.8412, 0.8411, 0.007], ["Se", 0.8404, 0.8432, 0.1247], ["Mo", 0.3408, 0.5097, 0.0664], ["Se", 0.009, 0.177, 0.0074], ["Se", 0.0065, 0.1756, 0.125], ["Mo", 0.5075, 0.8422, 0.0657], ["Se", 0.1741, 0.5098, 0.0075], ["Se", 0.1738, 0.5092, 0.1253], ["Mo", 0.5073, 0.3426, 0.0666], ["Se", 0.1748, 0.0097, 0.0075], ["Se", 0.1748, 0.0094, 0.1254], ["Mo", 0.6738, 0.6753, 0.0662], ["Se", 0.3413, 0.3434, 0.008], ["Se", 0.3406, 0.3433, 0.125], ["Mo", 0.8413, 0.0094, 0.0653], ["Se", 0.5073, 0.6748, 0.0071], ["Se", 0.508, 0.6768, 0.1251], ["Mo", 0.674, 0.1773, 0.0649], ["Se", 0.3412, 0.8431, 0.0076], ["Se", 0.3421, 0.8438, 0.125], ["Mo", 0.8403, 0.509, 0.0664], ["Se", 0.5061, 0.1767, 0.0067], ["Se", 0.5083, 0.1765, 0.125], ["Mo", 0.0079, 0.8427, 0.0663], ["Se", 0.6737, 0.5085, 0.0075], ["Se", 0.6732, 0.5091, 0.1254], ["Mo", 0.0074, 0.343, 0.0661], ["Se", 0.6741, 0.009, 0.0062], ["Se", 0.6749, 0.0113, 0.1225], ["O", 0.5582, 0.4417, 0.5626], ["O", 0.0468, 0.8927, 0.6585], ["Ge", 0.5504, 0.614, 0.7955], ["Ge", 0.8751, 0.797, 0.8761], ["O", 0.1744, 0.8746, 0.8305], ["Si", 0.3044, 0.8329, 0.3695], ["O", 0.0276, 0.3159, 0.4248], ["O", 0.0519, 0.6439, 0.6578], ["O", 0.4378, 0.6793, 0.5215], ["O", 0.4013, 0.8439, 0.791], ["Si", 0.4737, 0.9405, 0.6172], ["Ge", 0.3818, 0.3564, 0.5629], ["Si", 0.7547, 0.9273, 0.8311], ["O", 0.4536, 0.0712, 0.6146], ["Ge", 0.2143, 0.3215, 0.3101], ["Si", 0.5304, 0.9924, 0.801], ["O", 0.5284, 0.1152, 0.8307], ["O", 0.5683, 0.0557, 0.747], ["O", 0.6094, 0.5652, 0.7466], ["O", 0.2755, 0.6567, 0.7178], ["O", 0.5971, 0.2142, 0.3315], ["O", 0.6883, 0.627, 0.3046], ["O", 0.4765, 0.3058, 0.4424], ["O", 0.5927, 0.9633, 0.6534], ["O", 0.7852, 0.5059, 0.5162], ["Ge", 0.8585, 0.9136, 0.522], ["O", 0.5308, 0.2999, 0.6602], ["Si", 0.9169, 0.98, 0.3651], ["O", 0.6966, 0.8871, 0.5102], ["O", 0.9408, 0.7517, 0.3555], ["O", 0.2834, 0.8529, 0.5209], ["O", 0.7446, 0.388, 0.5974], ["Si", 0.1048, 0.7652, 0.8741], ["Si", 0.6456, 0.7298, 0.3288], ["Ge", 0.984, 0.7357, 0.6316], ["O", 0.7437, 0.3864, 0.8569], ["O", 0.76, 0.2548, 0.6778], ["O", 0.131, 0.9112, 0.2844], ["Si", 0.5434, 0.2194, 0.4617], ["O", 0.3991, 0.7779, 0.3481], ["O", 0.2169, 0.7544, 0.9049], ["O", 0.5299, 0.6444, 0.3688], ["O", 0.325, 0.4133, 0.4264], ["Si", 0.5686, 0.8034, 0.5462], ["O", 0.2731, 0.2308, 0.3432], ["O", 0.996, 0.209, 0.8945], ["O", 0.3684, 0.1181, 0.282], ["O", 0.3974, 0.7676, 0.2324], ["O", 0.8002, 0.8976, 0.8848], ["O", 0.3288, 0.2161, 0.5993], ["O", 0.8743, 0.9194, 0.5842], ["O", 0.1949, 0.4777, 0.4963], ["O", 0.9356, 0.8367, 0.817], ["O", 0.4541, 0.3355, 0.2177], ["Si", 0.2926, 0.5574, 0.5397], ["Ge", 0.3156, 0.4099, 0.8593], ["O", 0.6423, 0.9729, 0.8305], ["Ge", 0.8155, 0.6019, 0.327], ["O", 0.149, 0.9293, 0.4706], ["Si", 0.6631, 0.9103, 0.6908], ["Si", 0.0543, 0.7734, 0.3143], ["O", 0.5175, 0.9931, 0.2836], ["O", 0.1744, 0.3237, 0.8195], ["Ge", 0.7023, 0.3607, 0.6576], ["Si", 0.4637, 0.0803, 0.3124], ["O", 0.3189, 0.4643, 0.5772], ["Ge", 0.9182, 0.6646, 0.5146], ["O", 0.2167, 0.8508, 0.7212], ["O", 0.583, 0.7841, 0.289], ["O", 0.7396, 0.8382, 0.6674], ["O", 0.2025, 0.155, 0.4347], ["O", 0.2396, 0.573, 0.3969], ["Ge", 0.2182, 0.7371, 0.6809], ["O", 0.6039, 0.3359, 0.7664], ["Si", 0.0804, 0.0177, 0.454], ["Ge", 0.0428, 0.169, 0.8403], ["O", 0.9674, 0.9454, 0.4148], ["Si", 0.3321, 0.2915, 0.4518], ["O", 0.9454, 0.6343, 0.2844], ["O", 0.3173, 0.5001, 0.3061], ["O", 0.5997, 0.2618, 0.5164], ["Si", 0.0938, 0.9485, 0.8109], ["O", 0.2977, 0.5335, 0.8908], ["O", 0.5437, 0.803, 0.7246], ["Si", 0.7609, 0.794, 0.6156], ["O", 0.7712, 0.8532, 0.3536], ["O", 0.0383, 0.7323, 0.5698], ["O", 0.8923, 0.0567, 0.8097], ["O", 0.1261, 0.074, 0.8461], ["O", 0.0205, 0.8205, 0.9068], ["O", 0.3104, 0.2911, 0.8996], ["O", 0.6598, 0.9569, 0.2217], ["O", 0.3015, 0.1067, 0.682], ["O", 0.0673, 0.3162, 0.3309], ["Si", 0.5363, 0.875, 0.2596], ["O", 0.7653, 0.4996, 0.696], ["Si", 0.4029, 0.734, 0.7541], ["O", 0.9921, 0.6153, 0.8552], ["O", 0.6191, 0.7357, 0.5871], ["Ge", 0.1675, 0.965, 0.7045], ["Si", 0.4029, 0.1695, 0.6377], ["O", 0.8566, 0.7671, 0.4999], ["Ge", 0.1898, 0.4411, 0.4363], ["O", 0.1185, 0.005, 0.7569], ["Si", 0.6671, 0.395, 0.5495], ["O", 0.0522, 0.6477, 0.4933], ["O", 0.2838, 0.8255, 0.4271], ["O", 0.4007, 0.6141, 0.7843], ["O", 0.8158, 0.6848, 0.6192], ["O", 0.3783, 0.993, 0.3586], ["Ge", 0.1979, 0.0891, 0.2989], ["O", 0.8483, 0.3039, 0.3613], ["O", 0.7978, 0.2611, 0.7821], ["O", 0.0053, 0.0447, 0.4996], ["O", 0.8196, 0.5627, 0.7866], ["O", 0.8797, 0.0968, 0.3776], ["Ge", 0.7372, 0.1645, 0.73], ["O", 0.31, 0.2915, 0.5088], ["Si", 0.6985, 0.4916, 0.7482], ["Ge", 0.3687, 0.6127, 0.355], ["O", 0.7443, 0.4605, 0.3636], ["Si", 0.8326, 0.5459, 0.8434], ["O", 0.5212, 0.9045, 0.5678], ["O", 0.66, 0.2488, 0.4239], ["O", 0.2057, 0.6207, 0.565], ["O", 0.7826, 0.043, 0.7173], ["O", 0.7683, 0.6223, 0.8745], ["O", 0.3273, 0.8155, 0.6333], ["Si", 0.9564, 0.2573, 0.3726], ["O", 0.1641, 0.7495, 0.3419], ["Ge", 0.6632, 0.2709, 0.8111], ["O", 0.6817, 0.7778, 0.8072], ["Si", 0.2877, 0.9226, 0.469], ["O", 0.4251, 0.0641, 0.4667], ["O", 0.4835, 0.4856, 0.838], ["O", 0.0276, 0.0326, 0.3246], ["Si", 0.1586, 0.7133, 0.538], ["Si", 0.7108, 0.3056, 0.3698], ["O", 0.1904, 0.2167, 0.2594], ["H", 0.3606, 0.3048, 0.2259], ["H", 0.6895, 0.0514, 0.2202], ["H", 0.4724, 0.2814, 0.2396], ["H", 0.3564, 0.677, 0.2446], ["H", 0.2483, 0.6945, 0.8941], ["H", 0.2702, 0.2024, 0.8852], ["H", 0.2369, 0.4897, 0.9172], ["H", 0.9264, 0.1293, 0.91]]}, "structure_after_r2scan": {"lattice_angstrom": [[11.46, 0.0, 0.0], [-5.73, 9.924, 0.0], [0.0, 0.0, 28.118]], "sites_fractional": [["Mo", 0.2655, 0.7744, 0.0657], ["Se", 0.9325, 0.4421, 0.0052], ["Se", 0.9301, 0.439, 0.1238], ["Mo", 0.4318, 0.1073, 0.0647], ["Se", 0.0997, 0.7745, 0.0074], ["Se", 0.0981, 0.7737, 0.1249], ["Mo", 0.265, 0.274, 0.0649], ["Se", 0.932, 0.9396, 0.0059], ["Se", 0.9308, 0.9407, 0.1242], ["Mo", 0.4316, 0.6071, 0.0647], ["Se", 0.0992, 0.2745, 0.0058], ["Se", 0.0979, 0.2732, 0.1241], ["Mo", 0.5977, 0.9402, 0.0646], ["Se", 0.2643, 0.6073, 0.0064], ["Se", 0.2642, 0.6056, 0.1241], ["Mo", 0.5982, 0.4403, 0.0645], ["Se", 0.2641, 0.1064, 0.0061], ["Se", 0.2659, 0.108, 0.1243], ["Mo", 0.7645, 0.7736, 0.0649], ["Se", 0.4312, 0.4406, 0.0057], ["Se", 0.432, 0.4414, 0.1235], ["Mo", 0.9322, 0.1073, 0.0645], ["Se", 0.5977, 0.7734, 0.0057], ["Se", 0.5977, 0.7736, 0.1238], ["Mo", 0.7649, 0.2745, 0.0636], ["Se", 0.4305, 0.9397, 0.0058], ["Se", 0.4327, 0.942, 0.1243], ["Mo", 0.9316, 0.6072, 0.0652], ["Se", 0.5971, 0.2736, 0.005], ["Se", 0.5995, 0.274, 0.1233], ["Mo", 0.0982, 0.9406, 0.0655], ["Se", 0.7656, 0.6077, 0.0056], ["Se", 0.7639, 0.6066, 0.1241], ["Mo", 0.0972, 0.4395, 0.0649], ["Se", 0.7647, 0.1063, 0.0051], ["Se", 0.7654, 0.1088, 0.1227], ["O", 0.5352, 0.4194, 0.5622], ["O", 0.0204, 0.8634, 0.6598], ["Ge", 0.5228, 0.5829, 0.7981], ["Ge", 0.8502, 0.7671, 0.8778], ["O", 0.1476, 0.8468, 0.8299], ["Si", 0.2814, 0.8109, 0.3689], ["O", 0.0047, 0.2957, 0.4257], ["O", 0.0288, 0.6176, 0.6586], ["O", 0.4191, 0.6588, 0.5209], ["O", 0.3759, 0.8142, 0.791], ["Si", 0.4497, 0.9154, 0.6176], ["Ge", 0.3587, 0.3318, 0.5614], ["Si", 0.7284, 0.897, 0.8333], ["O", 0.4309, 0.047, 0.6159], ["Ge", 0.1924, 0.2972, 0.3104], ["Si", 0.5047, 0.9625, 0.8016], ["O", 0.5032, 0.0865, 0.8306], ["O", 0.5425, 0.0249, 0.7473], ["O", 0.5859, 0.5371, 0.7493], ["O", 0.254, 0.6313, 0.7168], ["O", 0.573, 0.1947, 0.3334], ["O", 0.6649, 0.6063, 0.3038], ["O", 0.452, 0.2807, 0.4417], ["O", 0.5656, 0.9329, 0.6543], ["O", 0.7644, 0.4816, 0.5176], ["Ge", 0.8389, 0.8911, 0.5234], ["O", 0.5034, 0.2739, 0.6612], ["Si", 0.8924, 0.9562, 0.3672], ["O", 0.6787, 0.8685, 0.5117], ["O", 0.914, 0.7297, 0.3559], ["O", 0.2603, 0.8302, 0.5208], ["O", 0.7168, 0.3612, 0.5984], ["Si", 0.0832, 0.7383, 0.8743], ["Si", 0.6228, 0.7108, 0.3268], ["Ge", 0.96, 0.7083, 0.6323], ["O", 0.722, 0.3577, 0.8572], ["O", 0.7307, 0.2259, 0.6784], ["O", 0.1062, 0.8887, 0.2853], ["Si", 0.5206, 0.1966, 0.4616], ["O", 0.3729, 0.7558, 0.3454], ["O", 0.2023, 0.7333, 0.9019], ["O", 0.5062, 0.6259, 0.3667], ["O", 0.303, 0.3904, 0.426], ["Si", 0.5487, 0.7819, 0.5465], ["O", 0.2568, 0.2113, 0.3436], ["O", 0.9669, 0.1721, 0.9004], ["O", 0.3459, 0.0945, 0.2822], ["O", 0.3871, 0.7714, 0.2289], ["O", 0.7726, 0.8647, 0.8865], ["O", 0.3074, 0.1919, 0.598], ["O", 0.8537, 0.8939, 0.5856], ["O", 0.1775, 0.4615, 0.494], ["O", 0.9084, 0.8107, 0.818], ["O", 0.4516, 0.2971, 0.2139], ["Si", 0.2731, 0.5364, 0.5383], ["Ge", 0.2861, 0.3834, 0.8635], ["O", 0.6161, 0.9433, 0.8311], ["Ge", 0.7903, 0.5801, 0.3268], ["O", 0.1267, 0.9051, 0.4695], ["Si", 0.6389, 0.8821, 0.6915], ["Si", 0.0287, 0.7511, 0.3151], ["O", 0.5037, 0.9788, 0.2843], ["O", 0.1427, 0.2964, 0.825], ["Ge", 0.6746, 0.3333, 0.6587], ["Si", 0.4437, 0.0601, 0.3126], ["O", 0.2974, 0.441, 0.5752], ["Ge", 0.8961, 0.6405, 0.515], ["O", 0.1991, 0.8302, 0.7208], ["O", 0.5616, 0.7658, 0.2868], ["O", 0.7157, 0.8099, 0.6681], ["O", 0.1756, 0.1303, 0.4338], ["O", 0.2187, 0.5505, 0.3944], ["Ge", 0.1958, 0.7129, 0.6811], ["O", 0.5813, 0.3068, 0.7668], ["Si", 0.0562, 0.993, 0.4545], ["Ge", 0.0143, 0.1386, 0.8457], ["O", 0.9343, 0.9178, 0.4184], ["Si", 0.3073, 0.2663, 0.4503], ["O", 0.9212, 0.6123, 0.2852], ["O", 0.2952, 0.475, 0.3041], ["O", 0.5748, 0.2387, 0.5166], ["Si", 0.0667, 0.9217, 0.8122], ["O", 0.2761, 0.5165, 0.8906], ["O", 0.5214, 0.7747, 0.7256], ["Si", 0.7384, 0.7678, 0.6161], ["O", 0.7476, 0.833, 0.3527], ["O", 0.0169, 0.7085, 0.5705], ["O", 0.8657, 0.029, 0.8129], ["O", 0.1024, 0.0478, 0.8474], ["O", 0.9973, 0.7919, 0.9067], ["O", 0.2832, 0.2712, 0.906], ["O", 0.6593, 0.9495, 0.2236], ["O", 0.2708, 0.0811, 0.6806], ["O", 0.0481, 0.2945, 0.3331], ["Si", 0.5271, 0.8672, 0.2571], ["O", 0.7387, 0.4729, 0.6966], ["Si", 0.3793, 0.7052, 0.7543], ["O", 0.9701, 0.5877, 0.8557], ["O", 0.5978, 0.7126, 0.5872], ["Ge", 0.142, 0.9392, 0.7055], ["Si", 0.3769, 0.1442, 0.6378], ["O", 0.8313, 0.7412, 0.5022], ["Ge", 0.1689, 0.4205, 0.4342], ["O", 0.0922, 0.9778, 0.7577], ["Si", 0.6433, 0.371, 0.5499], ["O", 0.03, 0.6241, 0.4936], ["O", 0.2657, 0.8026, 0.4271], ["O", 0.3747, 0.5833, 0.7837], ["O", 0.7919, 0.6572, 0.6193], ["O", 0.3558, 0.971, 0.3584], ["Ge", 0.1765, 0.0662, 0.3001], ["O", 0.8258, 0.2817, 0.3618], ["O", 0.7725, 0.2311, 0.7824], ["O", 0.9883, 0.0208, 0.5022], ["O", 0.7984, 0.533, 0.7869], ["O", 0.8573, 0.0747, 0.3793], ["Ge", 0.7108, 0.1356, 0.7305], ["O", 0.2863, 0.2643, 0.5077], ["Si", 0.6748, 0.4636, 0.7496], ["Ge", 0.3451, 0.5917, 0.3511], ["O", 0.7239, 0.4411, 0.3646], ["Si", 0.811, 0.5175, 0.8441], ["O", 0.499, 0.8813, 0.5682], ["O", 0.6405, 0.2294, 0.425], ["O", 0.1862, 0.5982, 0.5646], ["O", 0.7588, 0.0168, 0.7168], ["O", 0.7435, 0.5928, 0.8734], ["O", 0.3011, 0.7912, 0.6325], ["Si", 0.9338, 0.235, 0.3735], ["O", 0.1366, 0.7278, 0.3444], ["Ge", 0.6395, 0.2421, 0.812], ["O", 0.653, 0.7479, 0.8087], ["Si", 0.266, 0.899, 0.4684], ["O", 0.4029, 0.0412, 0.4669], ["O", 0.4516, 0.4513, 0.839], ["O", 0.0124, 0.0106, 0.3306], ["Si", 0.1372, 0.6898, 0.5381], ["Si", 0.6895, 0.2858, 0.3704], ["O", 0.161, 0.1871, 0.2612], ["H", 0.395, 0.3364, 0.2175], ["H", 0.6873, 0.0409, 0.215], ["H", 0.4103, 0.2216, 0.2358], ["H", 0.3672, 0.6824, 0.2201], ["H", 0.2177, 0.6584, 0.8967], ["H", 0.2511, 0.1816, 0.8936], ["H", 0.2771, 0.5085, 0.925], ["H", 0.9008, 0.0926, 0.9172]]}, "definitions": "The barrier for holes is the channel's valence edge less the insulator's, and that for electrons is the insulator's conduction edge less the channel's. By our own rule, the glass's valence edge passes over one filled level for every 20 anions, which in oxides usually puts it 0.2 to 0.7 eV under the highest, and with nitrogen can put it further. Its conduction edge passes over up to as many empty levels that are spread over fewer than ten atoms.", "run_times": ["r²SCAN and HSE06 on the channel in our DFT code, 2 runs (3 to 12 atoms): 10 to 58 s each on 16 vCPUs (AMD EPYC).", "melt, quench and vibrations of the glass with PET-MAD, 6 runs (114 atoms): 1,279 to 2,424 s each on 4 vCPUs (AMD EPYC, Intel Xeon).", "r²SCAN relaxation of the glass in our DFT code, 6 runs (114 atoms): 92 to 279 s each on 16 vCPUs (AMD EPYC, Intel Xeon).", "levels of the glass in our DFT code, once with HSE06 and twice with dielectric-dependent PBE0, 6 runs (114 atoms): 265 to 495 s each on 16 vCPUs (AMD EPYC, Intel Xeon).", "melt and quench of the film with PET-MAD, 16 runs (147 atoms): 1,094 to 2,030 s each on 4 vCPUs (AMD EPYC, Intel Xeon).", "relaxation of the sheet on the film with PET-MAD and D3, 16 runs (183 atoms): 310 to 762 s each on 4 vCPUs (AMD EPYC, Intel Xeon).", "r²SCAN+rVV10 relaxation of the stack in our DFT code, 16 runs (183 atoms): 74 to 275 s each on 16 vCPUs (AMD EPYC)."]}